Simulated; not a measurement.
{"formula": "MgZnSe2", "space_group": "P-4m2", "property": "surface energy and band edges", "of": {"face": "(1 0 0)", "terminations": ["MgSe, with ZnSe at 2.04 Å beneath it as cut", "ZnSe, with MgSe at 2.04 Å beneath it as cut"]}, "method": {"name": "r²SCAN+rVV10 on a slab, with HSE06 for the band edges that are marked so", "program": "dft", "known_error": "In our tests on ten faces, ionisation energies were on average 0.4 eV off in HSE06 and 0.8 in r²SCAN, and up to 1.1 and 1.7 too low (MgO), and seven faces' affinities 0.3 and 0.4 eV off on average, and up to 0.9 and 1.2; the surface energy is untested."}, "notes": ["The cut breaks 4.2 Mg–Se (2.55 Å) and 4.2 Zn–Se (2.46 Å) bonds per nm², for the two new faces together.", "The slab's two sides differ, so its energy and stress are their means, and any pair of numbers is in the order of the terminations.", "The slab is bare and stoichiometric. A learned potential (PET-OMat) chose its cut and starting positions, from which r²SCAN+rVV10 relaxed it, with its middle held. A reconstruction may have been missed.", "The remaining notes are on the crystal's structure and ground state.", "The gap in r²SCAN+rVV10 is typically 20 to 30% too narrow, by our tests."], "caution": "The crystal's structure or ground state is in some doubt; see the notes after the results.", "values": {"mean_surface_energy_J_per_m2": 0.58, "ionisation_energy_eV": [6.01, 6.48], "electron_affinity_eV": [3.58, 4.06], "ionisation_energy_hse06_eV": [6.35, 6.8], "electron_affinity_hse06_eV": [3.41, 3.86], "mean_tensile_surface_stress_averaged_over_directions_N_per_m": 0.3, "outer_atoms_move_out_from_slab_middle_A": [{"Mg": -0.4, "Se": 0.15}, {"Zn": -0.5, "Se": 0.19}]}, "structure": {"cell": {"a": 4.08, "c": 5.817}, "sites": [["Mg", "1a", 0, 0, 0], ["Zn", "1c", 0.5, 0.5, 0.5], ["Se", "2g", 0, 0.5, 0.2629]], "relaxed_in": "r²SCAN+rVV10", "starting_structure": "an ordered model of a disordered alloy, made by putting other elements into a structure from the Materials Project or the Crystallography Open Database and relaxing it with the learned potential PET-OMat", "slab": {"atoms": 24, "thickness_A": 24.5, "surface_cell": {"a": 4.08, "b": 5.82, "gamma": 90.0}}}, "ground_state": {"method": "r²SCAN+rVV10", "program": "dft", "energy_above_hull_meV_per_atom": 30, "magnetic_order": "none"}, "notes_on_the_results": {"notes": ["The remaining notes are on the crystal's structure and ground state.", "Another structure of this formula, one from Alexandria in space group Pna2_1, lies 6 meV per atom below the crystal."]}, "run_times": {"this_property": ["The learned potential PET-OMat, first guess at the structure, which DFT may not use (4 atoms): 10 s on 4 vCPUs (Intel Xeon).", "The learned potential PET-OMat, screening and relaxations of candidate slabs, 3 runs (at most 128 atoms): from 26 s (1 face) to 1.9 min (12 faces) on 16 vCPUs, summing to 2.8 min.", "r²SCAN+rVV10 single point, 4 runs (cell with vacuum): from 12 s to 21 s (both of those: 24 atoms, 20 k-points) on 16 vCPUs (AMD EPYC), summing to 72 s.", "r²SCAN+rVV10 single point, 9 runs: from 7 s (4 atoms, 120 k-points) to 45 s (32 atoms, 16 k-points, cell with vacuum) on 4 vCPUs, summing to 3.4 min.", "r²SCAN+rVV10 relaxation in a fixed cell, 6 runs (cell with vacuum): from 9 s (24 atoms, 9 k-points, 4 steps) to 26 s (40 atoms, 6 k-points, 4 steps) on 16 vCPUs (AMD EPYC), summing to 89 s.", "r²SCAN+rVV10 single point with band energies, 3 runs (cell with vacuum): from 27 s (32 atoms, 16 k-points, bands at 17 k-points) to 57 s (40 atoms, 12 k-points, bands at 22 k-points) on 16 vCPUs (AMD EPYC), summing to 2.2 min.", "r²SCAN+rVV10 single point with band energies, 2 runs (4 atoms, bands at 1 k-point): 8 s (64 k-points) and 11 s (108 k-points) on 4 vCPUs (Intel Xeon).", "HSE06 single point with band energies (4 atoms, 108 k-points, bands at 1 k-point): 11 s on 16 vCPUs (AMD EPYC).", "HSE06 single point, 3 runs (cell with vacuum): from 1.8 min (16 atoms, 9 k-points) to 9.2 min (28 atoms, 6 k-points) on 16 vCPUs (AMD EPYC), summing to 14 min.", "Together these used 6.1 vCPU-hours.", "These runs were for 3 cuts of its faces together."]}}